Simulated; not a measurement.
{"formula": "NaInSn2I6", "space_group": "R3", "property": "orbital make-up of the electronic states", "method": {"name": "r²SCAN+rVV10, with Löwdin's projections of the states", "program": "our DFT code", "known_error": "In our tests on 61 crystals, our DFT code and VASP agreed within 0.05 eV on a centre and 1 point on a share nine times in ten, but another choice of orbitals often changes a share by 10 to 60% of itself, and typically moves a centre by 0.1 eV, or by 0.3 for an early metal's d and 0.7 for a metal's p."}, "notes": ["Our DFT code projects the states on free atoms' orbitals, made orthogonal by Löwdin's method, and our own script averages over energy, so counts and shares are approximate.", "A shell's centre is the mean energy of the middle 80% of its filled states, over all its element's atoms, and its marks are the means around their 10% and 90% points. Its count includes its share of the bonds, so a formally empty shell has one too.", "Energies are from the valence-band top, and states are counted down to −17 eV. A shell may have gaps between its marks, so its centre is a mean and needn't be a level. Weight in a distant band can pull a mark far out, and the centre too.", "The shares of the highest filled and the lowest empty state are means over any states that are degenerate with them. Those within 0.3 eV can differ, since a flatter band nearby can outweigh that state.", "The rest of the states lies in shells that aren't named, such as most elements' outer s, or in no orbital, as between the atoms. Most metals' empty p shells aren't projected on, so their neighbours' counts and shares take in part of that weight.", "These states are calculated without spin–orbit coupling, which would split I 5p, In 5p and Sn 5p.", "The remaining notes are on the crystal's structure and ground state.", "The gap of a halide in r²SCAN+rVV10 is typically 25 to 35% too narrow, by our tests.", "With spin–orbit coupling a gap in r²SCAN+rVV10 is usually too narrow, so it needn't be nearer the real one than the gap without."], "structure": {"cell": {"a": 8.06, "c": 22.04}, "sites": [["Na", "3a", 0, 0, 0], ["In", "3a", 0, 0, 0.4938], ["Sn", "3a", 0, 0, 0.1899], ["Sn", "3a", 0, 0, 0.685], ["I", "9b", 0.0151, 0.3336, 0.2652], ["I", "9b", 0.0508, 0.7095, 0.762]], "relaxed_in": "r²SCAN+rVV10", "starting_structure": "a calculated one from the Alexandria database"}, "values": {"filled_shells": {"In 5s": {"electrons_per_atom": 2.0, "centre_eV": -3.1, "lower_mark_eV": -4.8, "upper_mark_eV": -0.6}, "In 5p": {"electrons_per_atom": 1.0, "centre_eV": null, "lower_mark_eV": null, "upper_mark_eV": -2.1}, "Sn 5s": {"electrons_per_atom": 1.9, "centre_eV": -6.09, "lower_mark_eV": -8.7, "upper_mark_eV": -1.1}, "Sn 5p": {"electrons_per_atom": 1.7, "centre_eV": null, "lower_mark_eV": null, "upper_mark_eV": -2.2}, "I 5p": {"electrons_per_atom": 5.3, "centre_eV": -2.56, "lower_mark_eV": -4.3, "upper_mark_eV": -1.3}}, "shares_within_0.3_eV_of_the_valence_band_top_percent": {"I 5p": 61, "Sn 5s": 23, "In 5s": 9, "Sn 5p": 4, "the rest": 3}, "shares_within_0.3_eV_of_the_conduction_band_bottom_percent": {"Sn 5p": 73, "I 5p": 11, "In 5p": 3, "the rest": 13}, "shares_of_the_highest_filled_state_percent": {"I 5p": 65, "Sn 5s": 33, "In 5s": 1, "the rest": 1}, "shares_of_the_lowest_empty_state_percent": {"Sn 5p": 79, "I 5p": 9, "In 5p": 1, "the rest": 11}}, "ground_state": {"method": "r²SCAN+rVV10", "program": "our DFT code", "energy_above_hull_meV_per_atom": 51, "magnetic_order": "none"}, "notes_on_the_results": {"notes": ["Part of In 5p lies far down, among the s bands, which pull its lower mark down to −12.9 eV, and can pull its centre too, which comes out at −4.33 eV, so neither is given as a value.", "Part of Sn 5p lies far down, among the s bands, which pull its lower mark down to −12.1 eV, and can pull its centre too, which comes out at −4.35 eV, so neither is given as a value."]}, "run_times": {"this_property": ["Our DFT code, r²SCAN+rVV10 single point with density of states (10 atoms, 4×4×4 k-mesh, 9×9×9 k-mesh for the density of states): 76 s on 16 vCPUs (Intel Xeon)."]}}